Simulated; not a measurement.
{"material": "amorphous Ca₀.₆Al₀.₄O₁.₂ on 4H-SiC", "family": "amorphous insulators on GaN and silicon carbide", "design": {"channel": "4H-SiC", "host": "Ca", "guest": "Al", "share": 0.4, "nitrogen": 0}, "what": "one cell of amorphous Ca₀.₆Al₀.₄O₁.₂", "formula": "Al22Ca33O66", "method": "Quenched from the melt with the learned potential PET-MAD, which also gave the vibrations, and relaxed with its cell in r²SCAN (our DFT code). The gap with vibrations is from one snapshot, so its difference from the gap at rest is noisy. A gap is at Γ. It passes over one filled level for every 20 anions, and up to as many empty ones that are spread over fewer than ten atoms. Our DFT code is version 0.2.0, and VASP is version 6.6.1, in our patched build r10. PET-MAD gives forces in two ways, as the gradient of its energy and by a quicker direct prediction, which needn't agree with it. This cell was quenched with the gradient, and the glasses in the method's own check against measurements with the direct forces. The optical permittivity is from r²SCAN in VASP.", "check_against_measurements": {"summary": "Barriers for holes were compared with 18 photoemission values from three groups, mostly of simple oxides on GaN. A change of insulator within one group's values was 0.63 eV off, against 1.03 eV for predicting no change, but among the metal oxides alone it was hardly better than predicting no change. Barriers for electrons failed the same check (1.6 eV off, no better than no change), and oxynitrides, the interface's own dipole and the other properties are unchecked.", "properties": {"barrier for holes": {"bar": "missed, with an error in a change of 0.63 eV, where 0.5 was allowed and predicting no change gives 1.03", "least_change_taken_as_resolved": "0.65 eV"}}, "failed": {"barrier for electrons": "an error in a change of 1.63 eV, against a bar of 0.50 and 1.60 for predicting no change"}}, "known_limit": "Against 12 measured cases on GaN and SiC, ten of this method's conduction edges were within about 0.8 eV, as often high as low. MgO's was about 3 eV too low, and that of an oxide of Al and Ti 1.5 eV too high. So a change in the barrier for electrons between insulators was no better than predicting none.", "caveats": ["By our own rule, a cell is partly crystallised if its cations' strongest Bragg peak is over half a perfect crystal's. Glassy ones have 0.15 to 0.4 of it, and some lie between.", "The hybrid's gaps of these glasses can miss those of real films by about 2 eV either way. Silica's is 9.9 eV against a measured 8.9 (Afanas'ev and Stesmans, 2000), and MgO's barriers on GaN are 2.3 eV for holes and 0.1 for electrons, against a measured 1.2 and 2.8 (Supardan and colleagues, 2019)."], "quench_ps": 14.7, "partly_crystallised": false, "density_g_cm3": 2.877, "optical_permittivity_zz": 2.923, "gap_ev": {"r2scan": 3.859, "hse06": 4.846, "dielectric_dependent_pbe0": 6.412, "dielectric_dependent_pbe0_with_vibrations": 6.199}, "cations": {"Al": {"anions_around": 4.091, "median_bond_angstrom": 1.768}, "Ca": {"anions_around": 5.455, "median_bond_angstrom": 2.353}}, "largest_force_left_ev_angstrom": 0.055, "structure_from_learned_potential": {"lattice_angstrom": [[11.968, 0.0, 0.0], [0.0, 11.968, 0.0], [0.0, 0.0, 11.968]], "sites_fractional": [["O", 0.2765, 0.4304, 0.0499], ["Ca", 0.9746, 0.7394, 0.6334], ["O", 0.2344, 0.6098, 0.9093], ["O", 0.297, 0.8009, 0.809], ["Al", 0.3409, 0.6022, 0.3797], ["O", 0.6245, 0.9522, 0.6169], ["Al", 0.5059, 0.3411, 0.8803], ["O", 0.7473, 0.2299, 0.3788], ["Al", 0.6113, 0.2718, 0.1081], ["O", 0.0328, 0.5796, 0.5531], ["O", 0.9186, 0.6962, 0.3574], ["O", 0.0119, 0.2552, 0.7794], ["Ca", 0.7289, 0.0582, 0.7567], ["O", 0.23, 0.6411, 0.6582], ["Al", 0.7717, 0.1106, 0.0], ["O", 0.3928, 0.9538, 0.0752], ["Al", 0.6927, 0.3662, 0.7288], ["Al", 0.1696, 0.536, 0.572], ["Al", 0.1966, 0.6914, 0.7934], ["Al", 0.9997, 0.9871, 0.5907], ["Ca", 0.6259, 0.5882, 0.5516], ["Ca", 0.0416, 0.0888, 0.0863], ["Ca", 0.0443, 0.5466, 0.3404], ["Ca", 0.5997, 0.2645, 0.4959], ["O", 0.1644, 0.9647, 0.162], ["Al", 0.3835, 0.1323, 0.4309], ["Ca", 0.472, 0.0963, 0.9594], ["O", 0.9123, 0.8824, 0.5213], ["Al", 0.4776, 0.9847, 0.5967], ["O", 0.2155, 0.5466, 0.4317], ["O", 0.4579, 0.1459, 0.577], ["Ca", 0.3946, 0.2636, 0.1889], ["O", 0.4465, 0.6083, 0.0177], ["O", 0.7532, 0.236, 0.0797], ["Ca", 0.2239, 0.9853, 0.7798], ["O", 0.2832, 0.1548, 0.0446], ["Ca", 0.7588, 0.4029, 0.2816], ["Al", 0.6601, 0.8127, 0.2583], ["O", 0.4087, 0.4491, 0.8494], ["O", 0.5236, 0.7755, 0.2301], ["O", 0.5631, 0.1467, 0.1713], ["O", 0.0314, 0.0943, 0.5015], ["Ca", 0.5338, 0.5715, 0.1884], ["Ca", 0.8929, 0.3422, 0.9639], ["O", 0.6883, 0.7522, 0.3989], ["O", 0.7249, 0.6755, 0.9159], ["O", 0.7597, 0.5212, 0.4335], ["O", 0.7955, 0.8894, 0.8248], ["O", 0.8534, 0.0178, 0.0827], ["O", 0.9617, 0.7937, 0.0681], ["O", 0.6533, 0.0513, 0.9426], ["Al", 0.9621, 0.8365, 0.3864], ["Ca", 0.674, 0.861, 0.9639], ["O", 0.2565, 0.178, 0.7542], ["O", 0.0694, 0.0361, 0.895], ["O", 0.9249, 0.0499, 0.7014], ["O", 0.9251, 0.5247, 0.9852], ["Ca", 0.7405, 0.105, 0.244], ["O", 0.1808, 0.372, 0.2508], ["Ca", 0.8755, 0.4939, 0.5697], ["Ca", 0.1838, 0.7919, 0.2387], ["Ca", 0.2002, 0.2733, 0.9331], ["Ca", 0.2334, 0.8072, 0.5314], ["O", 0.4409, 0.9899, 0.4427], ["Ca", 0.1386, 0.2377, 0.6146], ["Ca", 0.9325, 0.2287, 0.4117], ["Al", 0.0526, 0.3098, 0.2034], ["O", 0.1058, 0.8514, 0.3938], ["O", 0.7521, 0.2376, 0.6795], ["O", 0.9601, 0.3252, 0.5671], ["O", 0.0495, 0.7121, 0.817], ["O", 0.3298, 0.0913, 0.2676], ["O", 0.1074, 0.9018, 0.6479], ["O", 0.6024, 0.4172, 0.6247], ["Ca", 0.5707, 0.5901, 0.8748], ["O", 0.9019, 0.9228, 0.2864], ["Al", 0.9764, 0.1183, 0.8196], ["Ca", 0.1449, 0.0565, 0.3541], ["Al", 0.286, 0.0389, 0.1331], ["Ca", 0.8617, 0.5905, 0.8237], ["O", 0.2357, 0.4092, 0.6029], ["O", 0.2482, 0.1749, 0.4698], ["O", 0.5985, 0.3921, 0.1861], ["Al", 0.3958, 0.157, 0.7122], ["Ca", 0.4048, 0.5014, 0.6557], ["O", 0.5083, 0.6575, 0.7063], ["Al", 0.7803, 0.6427, 0.3563], ["O", 0.4996, 0.2843, 0.0128], ["O", 0.6581, 0.9524, 0.3081], ["Al", 0.342, 0.5232, 0.9587], ["O", 0.4152, 0.8422, 0.6035], ["O", 0.5221, 0.8149, 0.8571], ["O", 0.6374, 0.4026, 0.8589], ["Al", 0.877, 0.8857, 0.1479], ["Ca", 0.2834, 0.3556, 0.4177], ["O", 0.362, 0.5167, 0.2604], ["Al", 0.4328, 0.7863, 0.7401], ["O", 0.4897, 0.225, 0.7976], ["O", 0.3154, 0.7454, 0.3652], ["Ca", 0.9642, 0.8728, 0.8893], ["O", 0.1508, 0.6049, 0.1823], ["O", 0.836, 0.4176, 0.7466], ["Ca", 0.4882, 0.9869, 0.243], ["O", 0.455, 0.5899, 0.4705], ["Ca", 0.7371, 0.9306, 0.471], ["Ca", 0.483, 0.7924, 0.4259], ["Ca", 0.8156, 0.6476, 0.0765], ["O", 0.7458, 0.8182, 0.1398], ["Al", 0.241, 0.4873, 0.1809], ["O", 0.7994, 0.6567, 0.6527], ["Ca", 0.6841, 0.7861, 0.7268], ["Al", 0.8953, 0.2891, 0.6911], ["O", 0.8566, 0.1559, 0.8936], ["O", 0.4437, 0.2602, 0.3816], ["O", 0.0467, 0.2845, 0.056], ["Ca", 0.0716, 0.6286, 0.0107], ["O", 0.0352, 0.1744, 0.2577], ["O", 0.9513, 0.3919, 0.2756], ["O", 0.7263, 0.5997, 0.2279], ["O", 0.4127, 0.0119, 0.7374], ["Ca", 0.3919, 0.7889, 0.9898]]}, "structure_after_r2scan": {"lattice_angstrom": [[11.942, 0.228, -0.197], [0.228, 11.932, -0.363], [-0.197, -0.363, 12.055]], "sites_fractional": [["O", 0.2559, 0.4419, 0.0329], ["Ca", 0.9705, 0.7475, 0.635], ["O", 0.2461, 0.6313, 0.9154], ["O", 0.2989, 0.8076, 0.806], ["Al", 0.3464, 0.5968, 0.3674], ["O", 0.6232, 0.9516, 0.6199], ["Al", 0.51, 0.3391, 0.885], ["O", 0.7501, 0.2294, 0.3833], ["Al", 0.609, 0.2702, 0.1154], ["O", 0.0374, 0.5859, 0.5436], ["O", 0.9157, 0.699, 0.3474], ["O", 0.9998, 0.2572, 0.7884], ["Ca", 0.7234, 0.0607, 0.7603], ["O", 0.2366, 0.6383, 0.6639], ["Al", 0.7723, 0.1096, 0.0023], ["O", 0.395, 0.9583, 0.0719], ["Al", 0.6878, 0.3677, 0.7271], ["Al", 0.1743, 0.5391, 0.5704], ["Al", 0.2002, 0.6993, 0.7954], ["Al", 0.0011, 0.9878, 0.5879], ["Ca", 0.6187, 0.5784, 0.55], ["Ca", 0.0404, 0.0899, 0.0854], ["Ca", 0.0482, 0.555, 0.3409], ["Ca", 0.5993, 0.2552, 0.4982], ["O", 0.1676, 0.9649, 0.1564], ["Al", 0.3795, 0.1284, 0.4362], ["Ca", 0.4712, 0.0986, 0.9687], ["O", 0.9129, 0.8844, 0.5156], ["Al", 0.4739, 0.9785, 0.5969], ["O", 0.2325, 0.548, 0.4376], ["O", 0.4528, 0.1428, 0.5823], ["Ca", 0.4002, 0.2669, 0.2035], ["O", 0.4519, 0.6048, 0.0245], ["O", 0.7525, 0.2348, 0.0895], ["Ca", 0.2232, 0.9873, 0.7801], ["O", 0.2816, 0.1599, 0.0535], ["Ca", 0.7596, 0.4002, 0.2877], ["Al", 0.664, 0.8219, 0.2556], ["O", 0.4096, 0.4476, 0.8523], ["O", 0.5274, 0.788, 0.2207], ["O", 0.5604, 0.145, 0.1663], ["O", 0.0322, 0.0918, 0.5035], ["Ca", 0.5342, 0.5688, 0.1993], ["Ca", 0.8875, 0.3433, 0.9629], ["O", 0.6921, 0.7627, 0.3903], ["O", 0.7272, 0.6744, 0.9198], ["O", 0.7619, 0.5299, 0.4342], ["O", 0.7974, 0.8867, 0.8236], ["O", 0.8575, 0.0114, 0.0769], ["O", 0.9679, 0.7886, 0.0679], ["O", 0.6529, 0.0514, 0.9436], ["Al", 0.9616, 0.8381, 0.3812], ["Ca", 0.6787, 0.8611, 0.9631], ["O", 0.2554, 0.1832, 0.7612], ["O", 0.0701, 0.0402, 0.8942], ["O", 0.9216, 0.0484, 0.6985], ["O", 0.9308, 0.5229, 0.9775], ["Ca", 0.7445, 0.102, 0.245], ["O", 0.1814, 0.3703, 0.2439], ["Ca", 0.8826, 0.4983, 0.5676], ["Ca", 0.1812, 0.7906, 0.23], ["Ca", 0.1898, 0.2706, 0.9405], ["Ca", 0.2347, 0.7993, 0.525], ["O", 0.4364, 0.9836, 0.4435], ["Ca", 0.1386, 0.239, 0.6187], ["Ca", 0.9356, 0.2273, 0.4144], ["Al", 0.0493, 0.3095, 0.2084], ["O", 0.1061, 0.8478, 0.3883], ["O", 0.7513, 0.236, 0.6786], ["O", 0.9612, 0.3244, 0.5736], ["O", 0.0526, 0.717, 0.815], ["O", 0.329, 0.0923, 0.2718], ["O", 0.1108, 0.9008, 0.6432], ["O", 0.5903, 0.4119, 0.6245], ["Ca", 0.5712, 0.5932, 0.8776], ["O", 0.9075, 0.9308, 0.2844], ["Al", 0.9709, 0.1187, 0.8199], ["Ca", 0.1436, 0.0511, 0.3532], ["Al", 0.2855, 0.0421, 0.1336], ["Ca", 0.8641, 0.5982, 0.8226], ["O", 0.2304, 0.4068, 0.6001], ["O", 0.2426, 0.1738, 0.4716], ["O", 0.5907, 0.3844, 0.2072], ["Al", 0.394, 0.1551, 0.7172], ["Ca", 0.401, 0.4859, 0.6705], ["O", 0.5016, 0.6451, 0.7039], ["Al", 0.7794, 0.644, 0.3534], ["O", 0.5007, 0.2915, 0.0164], ["O", 0.6608, 0.9628, 0.3109], ["Al", 0.3426, 0.527, 0.9614], ["O", 0.4221, 0.8323, 0.5995], ["O", 0.5241, 0.8095, 0.8553], ["O", 0.6386, 0.3997, 0.8608], ["Al", 0.8822, 0.8844, 0.1471], ["Ca", 0.2724, 0.3483, 0.4184], ["O", 0.3582, 0.5051, 0.2473], ["Al", 0.4315, 0.7811, 0.7365], ["O", 0.4944, 0.218, 0.803], ["O", 0.3135, 0.7396, 0.3543], ["Ca", 0.966, 0.877, 0.8985], ["O", 0.1424, 0.6029, 0.1842], ["O", 0.8259, 0.4261, 0.7371], ["Ca", 0.4892, 0.99, 0.2416], ["O", 0.4813, 0.5975, 0.4269], ["Ca", 0.7342, 0.9381, 0.4765], ["Ca", 0.484, 0.7905, 0.4112], ["Ca", 0.8206, 0.6429, 0.0807], ["O", 0.7511, 0.8199, 0.141], ["Al", 0.232, 0.4823, 0.1731], ["O", 0.803, 0.661, 0.6527], ["Ca", 0.6799, 0.789, 0.7221], ["Al", 0.891, 0.2927, 0.6895], ["O", 0.8526, 0.1523, 0.8982], ["O", 0.4392, 0.2545, 0.3926], ["O", 0.0366, 0.2823, 0.0618], ["Ca", 0.0784, 0.6232, 0.0062], ["O", 0.0374, 0.1758, 0.2597], ["O", 0.954, 0.3958, 0.2882], ["O", 0.7296, 0.5903, 0.2233], ["O", 0.4075, 0.009, 0.7324], ["Ca", 0.3955, 0.7885, 0.99]]}, "run_times": ["r²SCAN and HSE06 on the channel's crystal in our DFT code (8 atoms): 8 s on 16 vCPUs (Intel Xeon).", "melt and quench of the insulator on the channel with PET-MAD, 10 runs (290 atoms): 707 to 3,096 s each on 16 vCPUs (AMD EPYC, Intel Xeon).", "r²SCAN relaxation of the stack in our DFT code, 10 runs (386 atoms): 170 to 411 s each on 16 vCPUs (AMD EPYC, Intel Xeon).", "melt, quench and vibrations of the glass with PET-MAD, on its energy's gradient, 6 runs (121 atoms): 2,101 to 5,324 s each on 4 vCPUs (AMD EPYC, Intel Xeon).", "r²SCAN relaxation of the glass in our DFT code, 6 runs (121 atoms): 118 to 195 s each on 16 vCPUs (AMD EPYC, Intel Xeon).", "levels of the glass in our DFT code, once with HSE06 and twice with dielectric-dependent PBE0, 6 runs (121 atoms): 244 to 466 s each on 16 vCPUs (AMD EPYC, Intel Xeon)."]}